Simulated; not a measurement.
{"formula": "BaSn2O3", "space_group": "Cmcm", "property": "electric field gradients and quadrupole couplings", "method": {"name": "r²SCAN", "program": "dft", "known_error": "In our tests on 74 crystals, 83 quadrupole couplings of various elements lay typically 10% from the measured ones, and within 25% four times in five, though small ones can be far off."}, "notes": ["The gradients are for atoms at rest. Vzz is the tensor's principal value of largest size. A coupling is the size of eQVzz/h, for the isotope's tabulated quadrupole moment Q (Stone, IAEA, INDC(NDS)-0833, 2021). A site's number counts its element's sites in the structure's order.", "Spin–orbit coupling is left out, which can move the gradients at and beside Sn. In our tests it moved some heavy elements' by next to nothing, and Bi's in Bi₂Se₃ by over half."], "caution": "The crystal's structure or ground state is in some doubt; see the notes after the results.", "structure": {"cell": {"a": 6.272, "b": 9.735, "c": 8.184}, "sites": [["Ba", "4c", 0, -0.0011, 0.25], ["Sn", "8f", 0, 0.3369, 0.5047], ["O", "4c", 0, 0.7068, 0.25], ["O", "8e", 0.2829, 0, 0]], "relaxed_in": "r²SCAN", "starting_structure": "a calculated one from the Open Quantum Materials Database"}, "values": {"sites": {"Ba": {"Vzz_1e21_V_per_m2": 14.3, "asymmetry": 0.62, "isotope": "137Ba", "quadrupole_coupling_size_MHz": 81.5, "highest_NQR_line_MHz": 43.3}, "Sn": {"Vzz_1e21_V_per_m2": -25.8, "asymmetry": 0.43}, "O1": {"Vzz_1e21_V_per_m2": 8.09, "asymmetry": 0.19, "Vzz_axis": "along c (towards a neighbouring Sn)", "isotope": "17O", "quadrupole_coupling_size_MHz": 5.01, "highest_NQR_line_MHz": 1.49}, "O2": {"Vzz_1e21_V_per_m2": 5.39, "asymmetry": 0.78, "Vzz_axis": "along b", "isotope": "17O", "quadrupole_coupling_size_MHz": 3.34, "highest_NQR_line_MHz": 0.916}}}, "ground_state": {"method": "r²SCAN", "program": "dft", "energy_above_hull_meV_per_atom": 88, "magnetic_order": "none"}, "notes_on_the_results": {"notes": ["By Löwdin's projections, O1's p orbital along the axis of Vzz holds 1.52 electrons, and the two across it 1.77 each on average; O2's p orbital along the axis of Vzz holds 1.57 electrons, and the two across it 1.73 each on average. These counts move charge from anions to cations, so they compare only between sites with like neighbours, and to about 0.03 electron. In our tests such counts followed large changes of a gradient, but not always those of about 10%.", "The remaining notes are on the crystal's structure and ground state.", "Another structure of this formula, one from OQMD in space group C2/c, lies 5 meV per atom below the crystal.", "At its size, the gap in r²SCAN is typically 20 to 40% too narrow, by our tests, and can be under half the real one."]}, "run_times": {"this_property": ["r²SCAN single point with electric field gradients (12 atoms, 144 k-points): 20 s on 4 vCPUs (Intel Xeon).", "r²SCAN single point (12 atoms, 144 k-points): 29 s on 4 vCPUs (Intel Xeon).", "Together these used 3.3 vCPU-minutes."]}}